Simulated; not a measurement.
{"formula": "Na2CdSn", "space_group": "P6_3/mmc", "property": "Seebeck coefficient against doping and temperature", "of": {"carriers": "holes"}, "method": {"name": "Boltzmann equation at a constant relaxation time, on HSE06's bands with spin–orbit coupling, as our own script fitted them to its levels and r²SCAN's", "program": "The DFT code and BoltzTraP2 26.3.1", "known_error": "In our tests on five undoped semimetals at 300 K, it had the wrong sign in two, and missed the measured coefficients by 8 to 79 μV/K, while it gave another, Fe₂VAl, a false gap of about 1 eV. In later tests with the DFT code on ScAs and WSi₂, whose bands overlap by over 1 eV, it had the right signs, and missed their small coefficients by up to 7 μV/K. Our only test on a doped crystal whose bands overlap by over 0.1 eV in r²SCAN was Cu₃SbSe₄, which is really a semiconductor, and there it missed measured coefficients by up to 370 μV/K."}, "notes": ["BoltzTraP2 interpolated the bands from 291 k-points that symmetry leaves distinct, and misses further points near the edges by about 6 meV.", "Each mass is that of one parabolic band with as many holes and the same conductivity or Seebeck coefficient. Those are of the holes alone, and count the undoped crystal's own among them.", "While one sign of carrier conducts, the coefficient depends on how the relaxation time changes with energy, and not on its length. The second set of values has scattering in proportion to the density of states, which in doped crystals missed measurements by more, nearly always falling short, and sometimes had the wrong sign. Among undoped semimetals it had the measured sign in CoSi, NbP, NbAs, TaAs and ScAs, but on r²SCAN's bands not in Fe₂VAl.", "Doping only moves the Fermi level in the static crystal's bands, which is crude at 10²¹ per cm³. Phonon drag and polarons are left out, and whether the crystal can be so doped or so heated isn't calculated."], "caution": "Some of these results are doubtful; see the notes after them.", "structure": {"cell": {"a": 4.997, "c": 10.067}, "sites": [["Na", "4f", "1/3", "2/3", 0.5828], ["Cd", "2b", 0, 0, 0.25], ["Sn", "2c", "1/3", "2/3", 0.25]], "relaxed_in": "r²SCAN", "starting_structure": "a measured one from the Crystallography Open Database"}, "values": {"net_doping_per_cm3": [1e+18, 1e+19, 1e+20, 1e+21], "seebeck_coefficient_microvolt_per_K": {"300 K": [2, 2, 10, 29], "600 K": [6, 8, 25, 53], "900 K": [4, 7, 34, 73]}, "seebeck_coefficient_with_scattering_by_density_of_states_microvolt_per_K": {"300 K": [-21, -22, -18, 21], "600 K": [-29, -29, -22, 37], "900 K": [-29, -29, -22, 44]}, "seebeck_coefficient_by_axis_microvolt_per_K": {"a": {"300 K": [9, 9, 15, 29], "600 K": [20, 22, 35, 53], "900 K": [25, 28, 50, 73]}, "c": {"300 K": [-66, -68, -90, 22], "600 K": [-111, -113, -133, 41], "900 K": [-145, -146, -161, 65]}}, "conductivity_over_relaxation_time_1e18_per_ohm_m_s": {"300 K": [17, 17, 18, 65], "600 K": [18, 18, 19, 65], "900 K": [21, 21, 22, 65]}, "conductivity_over_relaxation_time_by_axis_1e18_per_ohm_m_s": {"a": {"300 K": [24, 24, 26, 97], "600 K": [24, 24, 27, 97], "900 K": [27, 27, 30, 97]}, "c": {"300 K": [4.8, 4.5, 2.5, 1.4], "600 K": [5.8, 5.6, 3.5, 1.4], "900 K": [7.4, 7.2, 5.0, 1.6]}}, "undoped_seebeck_coefficient_microvolt_per_K": {"300 K": 2, "600 K": 6, "900 K": 4}, "undoped_seebeck_coefficient_with_scattering_by_density_of_states_microvolt_per_K": {"300 K": -21, "600 K": -29, "900 K": -29}, "undoped_seebeck_coefficient_by_axis_microvolt_per_K": {"a": {"300 K": 9, "600 K": 20, "900 K": 25}, "c": {"300 K": -66, "600 K": -110, "900 K": -145}}, "undoped_conductivity_over_relaxation_time_1e18_per_ohm_m_s": {"300 K": 17, "600 K": 18, "900 K": 21}, "undoped_conductivity_over_relaxation_time_by_axis_1e18_per_ohm_m_s": {"a": {"300 K": 24, "600 K": 24, "900 K": 27}, "c": {"300 K": 4.8, "600 K": 5.8, "900 K": 7.5}}, "undoped_carriers_of_each_sign_per_cm3": {"300 K": 5.9e+19, "600 K": 7.5e+19, "900 K": 9.9e+19}, "fermi_level_below_the_valence_band_top_eV": {"300 K": [0.13, 0.14, 0.2, 0.52], "600 K": [0.12, 0.13, 0.19, 0.52], "900 K": [0.11, 0.12, 0.17, 0.51]}, "conductivity_mass_in_electron_masses": {"300 K": [0.16, 0.17, 0.25, 0.43], "600 K": [0.22, 0.22, 0.28, 0.43], "900 K": [0.27, 0.28, 0.31, 0.43]}, "seebeck_mass_in_electron_masses": {"300 K": [0.25, 0.25, 0.32, 0.96], "600 K": [0.34, 0.34, 0.4, 0.9], "900 K": [0.43, 0.44, 0.48, 0.86]}, "highest_power_factor_over_relaxation_time_1e10_W_per_m_K2_s": {"300 K": 6.1, "600 K": 19, "900 K": 35}, "doping_at_that_power_factor_per_cm3": {"300 K": 8e+20, "600 K": 9e+20, "900 K": 1e+21}, "seebeck_coefficient_at_that_power_factor_microvolt_per_K": {"300 K": 35, "600 K": 58, "900 K": 74}, "overlap_of_these_bands_eV": 0.29}, "ground_state": {"method": "r²SCAN", "program": "dft", "energy_above_hull_meV_per_atom": 0, "magnetic_order": "none"}, "notes_on_the_results": {"notes": ["The bands are r²SCAN's, corrected by a fit to HSE06's own levels at 62 k-points. Near the edges the fit misses a point that is left out of it by about 13 meV, on average.", "The bands have an overlap of 0.29 eV, against an overlap of 0.32 eV in r²SCAN with spin–orbit coupling. A narrow gap or an overlap can change much with the method, and these results with it.", "Within 0.3 eV of their top, the valence bands have maxima at a point near k = (0, 0, 0.17) (2 valleys). Here k is in the reciprocal axes of the conventional cell. Near the conduction band's bottom the fit misses one of HSE06's own levels by 36 meV. Valleys with a barrier of under 15 meV between them count as one.", "If the real crystal has a gap, even HSE06 may leave it too narrow or closed, since the structure was relaxed without one, which can move the bonds that set it.", "The undoped crystal's own electrons and holes change the coefficient by 10 μV/K or more up to 10²⁰ per cm³ at 300 K, up to 10²⁰ at 600 K and up to 10²⁰ at 900 K, and the second set's often at heavier doping and lower temperature too. Those values hang on the overlap, and on giving electrons and holes the same relaxation time.", "The undoped values hang on the overlap, and the coefficient above all on the assumption that electrons and holes have the same relaxation time. At 300, 600 and 900 K the two sets disagree even in its sign, so the bands alone don't settle it.", "The values without an axis are for grains of all orientations side by side. It can conduct under 5% as well along c as it does at best, so the coefficient there is of little use, and a few carriers of the other sign can set it.", "The highest power factor is sought among the dopings of 10¹⁷ to 10²¹ per cm³ that give the coefficient the carriers' own sign, and leave the Fermi level within 0.5 eV of the overlap. At 300, 600 and 900 K its coefficient is under 100 μV/K in size, so the carriers' own conduction of heat would leave a poor thermoelectric.", "The remaining notes are on the crystal's structure and ground state.", "Only estimates put some other structures of this formula higher, so one may still be lower. They rest partly on a stored DFT result in the DFT code's r²SCAN+rVV10, shifted by a fit to the scale of the DFT code's r²SCAN, and partly on a structure that a learned potential relaxed, and DFT didn't.", "The ground state's bands, in r²SCAN, touch or overlap only slightly, and that functional can close a real gap."]}, "run_times": {"this_property": ["r²SCAN+SOC single point with band energies, 8 runs (8 atoms, 324 k-points): from 12 s (bands at 8 k-points) to 25 s (bands at 103 k-points) on 16 vCPUs (AMD EPYC), summing to 2.2 min.", "Gaussian-process model of a hybrid's correction to the bands, 5 runs: 1 s each on 4 vCPUs (Intel Xeon), summing to 5 s.", "HSE06+SOC single point with band energies, 4 runs (8 atoms, 32 k-points, light settings): from 1.7 min to 1.9 min (both of those: bands at 12 k-points) on 16 vCPUs (AMD EPYC), summing to 7.2 min.", "BoltzTraP2, band interpolation and Boltzmann transport (8 atoms, 9 bands, 291 irreducible k-points): 13 s on 4 vCPUs (Intel Xeon).", "BoltzTraP2, band interpolation and search for valleys (8 atoms, 9 bands, 291 irreducible k-points): 10 s on 4 vCPUs (Intel Xeon).", "Together these used 2.6 vCPU-hours."]}}